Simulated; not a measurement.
{"formula": "SrAg(CO3)2", "space_group": "C2/c", "property": "electric field gradients and quadrupole couplings", "method": {"name": "r²SCAN", "program": "dft", "known_error": "In our tests on 74 crystals, none a known magnet or with a U, 83 quadrupole couplings lay typically 10% from the measured ones, but small ones can be far off, and in four salts with nearly degenerate d orbitals Fe's Mössbauer splittings were mostly 1.6 to 3 times too large."}, "notes": ["The gradients are for atoms at rest. Vzz is the tensor's principal value of largest size. A coupling is the size of eQVzz/h, for the isotope's tabulated quadrupole moment Q (Stone, IAEA, INDC(NDS)-0833, 2021). A site's number counts its element's sites in the structure's order.", "The gradients are those of the magnetic state, whose order, uneven filling of the orbitals or slight distortion can give a site a gradient or an asymmetry that the structure's symmetry forbids. Where it makes a site's atoms differ, the largest is given. An NQR line leaves out the hyperfine field of that order, which would split it.", "The remaining notes are on the crystal's structure and ground state.", "r²SCAN can choose the wrong magnetic order, or give one to a crystal that really has none."], "caution": "Some of these results are doubtful; see the notes after them.", "values": {"sites": {"Ag": {"Vzz_1e21_V_per_m2": 3.82, "asymmetry": 0.72}, "Sr": {"Vzz_1e21_V_per_m2": -6.47, "asymmetry": 0.63, "isotope": "87Sr", "quadrupole_coupling_size_MHz": 47.8, "highest_NQR_line_MHz": 7.7}, "C": {"Vzz_1e21_V_per_m2": 2.96, "asymmetry": 0.14}, "O1": {"Vzz_1e21_V_per_m2": 11.3, "asymmetry": 0.79, "Vzz_axis": "towards a neighbouring C", "isotope": "17O", "quadrupole_coupling_size_MHz": 7.01, "highest_NQR_line_MHz": 1.92}, "O2": {"Vzz_1e21_V_per_m2": 10.2, "asymmetry": 0.47, "Vzz_axis": "towards a neighbouring C", "isotope": "17O", "quadrupole_coupling_size_MHz": 6.28, "highest_NQR_line_MHz": 1.81}, "O3": {"Vzz_1e21_V_per_m2": 11.3, "asymmetry": 0.92, "Vzz_axis": "along b (towards a neighbouring C)", "isotope": "17O", "quadrupole_coupling_size_MHz": 6.99, "highest_NQR_line_MHz": 1.87}}}, "structure": {"cell": {"a": 7.885, "b": 10.71, "c": 6.929, "beta": 111.9}, "sites": [["Ag", "4e", 0, 0.1122, 0.25], ["Sr", "4e", 0, 0.5885, 0.25], ["C", "8f", 0.2487, 0.3484, 0.2832], ["O", "8f", 0.1243, 0.3987, 0.1281], ["O", "8f", 0.1477, 0.076, 0.5754], ["O", "8f", 0.2281, 0.2694, 0.7013]], "relaxed_in": "r²SCAN", "starting_structure": "a calculated one from the Alexandria database"}, "ground_state": {"method": "r²SCAN", "program": "dft", "energy_above_hull_meV_per_atom": 69, "magnetic_order": "antiferromagnetic"}, "notes_on_the_results": {"notes": ["By Löwdin's projections, O1's p orbital along the axis of Vzz holds 1.43 electrons, and the two across it 1.71 each on average; O2's p orbital along the axis of Vzz holds 1.45 electrons, and the two across it 1.69 each on average; O3's p orbital along the axis of Vzz holds 1.44 electrons, and the two across it 1.71 each on average. These counts move charge from anions to cations, so they compare only between sites with like neighbours, and to about 0.03 electron. In our tests such counts followed large changes of a gradient, but not always those of about 10%.", "Where the asymmetry is near 1, Vzz's sign and axis say little.", "The remaining notes are on the crystal's structure and ground state.", "Started from a learned potential's guess instead, DFT relaxes the crystal into another form, with space group C2/c and 13.14 Å³ per atom, which is 36 meV per atom lower, and which the energy above the hull doesn't count.", "In r²SCAN, a gap as narrow as this crystal's is often half the real one, or less."]}, "run_times": {"this_property": ["r²SCAN single point with electric field gradients (20 atoms, 144 k-points, spin-polarised): 44 s on 16 vCPUs (AMD EPYC).", "r²SCAN single point (20 atoms, 144 k-points, spin-polarised): 80 s on 16 vCPUs (AMD EPYC).", "Together these used 33 vCPU-minutes."]}}